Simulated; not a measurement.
{"formula": "LaGaO2S", "space_group": "P4mm", "property": "spontaneous polarisation and its reversal", "method": {"name": "r²SCAN, by the Berry phase along a path from a relaxed non-polar structure, at 0 K", "program": "The DFT code, with our own scripts for that structure, the path, the branch and the barrier", "known_error": "No measurement tests this route's polarisation, but those of 22 ferroelectric phases were typically 28% from the measured ones in our tests."}, "notes": ["The polarisation by this route is the change from the reference, a non-polar structure halfway to the reversed crystal, on the one branch that the Berry phase follows over 6 points of a path from there to the crystal, which are interpolated and not relaxed. It is the charge that this route carries, and one that moves other atoms, or turns whole molecules, can give another size or the opposite sign.", "The reference was relaxed with its symmetry held, and is given with its own axes, origin and order of sites.", "The shifts of the crystal's sites run from the reference to the crystal, and are measured from the mean of the O atoms.", "The reference is the top of the path. Another route could be easier.", "The ideal field comes from the path's steepest slope of the energy against the polarisation, with the whole crystal turning over at once. Real crystals switch at far lower fields, by moving the walls between domains, if they don't break down first.", "References were sought only in the crystal's primitive cell. An antipolar order that needs a larger cell wasn't tried, and could lie far lower, even below the crystal.", "The remaining notes are on the crystal's structure and ground state.", "The gap in r²SCAN is typically 20 to 30% too narrow, by our tests."], "caution": "Some of these results are doubtful; see the notes after them.", "values": {"spontaneous_polarisation_μC_per_cm2": null, "switching_barrier_upper_bound_meV_per_atom": 390, "polar_well_depth_upper_bound_meV_per_atom": null, "ideal_switching_field_upper_bound_MV_per_cm": 54.5, "polarisation_by_this_route_μC_per_cm2": 130, "its_components_along_the_axes_μC_per_cm2": {"c": 130}, "quanta_between_branches_μC_per_cm2": {"c": 108}, "shifts_along_the_polarisation_Å": {"La": 1.39, "Ga": 0.62, "O": 0.0, "S": 0.04}, "reference_band_gap_eV": 0.96, "reference_energy_above_the_crystal_meV_per_atom": 390, "reference_structure": {"space_group": "P4/mmm", "cell": {"a": 4.027, "c": 4.566}, "sites": [["La", "1a", 0, 0, 0], ["Ga", "1d", 0.5, 0.5, 0.5], ["O", "2e", 0, 0.5, 0.5], ["S", "1c", 0.5, 0.5, 0]]}}, "structure": {"cell": {"a": 3.858, "c": 5.664}, "sites": [["La", "1a", 0, 0, 0], ["Ga", "1b", 0.5, 0.5, 0.3632], ["O", "2c", 0.5, 0, 0.2541], ["S", "1b", 0.5, 0.5, 0.7605]], "relaxed_in": "r²SCAN", "starting_structure": "a calculated one from the Open Quantum Materials Database"}, "ground_state": {"method": "r²SCAN", "program": "dft", "energy_above_hull_meV_per_atom": 80, "magnetic_order": "none"}, "notes_on_the_results": {"notes": ["The polarisation is given as this route's and not as the crystal's, since a path with a barrier of over 300 meV per atom doesn't show that a field could reverse the crystal.", "The path has a gap at every point that was calculated.", "The reference lies so high that it says little of how firmly the crystal is polar, and no depth is given for the polar well."]}, "run_times": {"this_property": ["r²SCAN relaxation, 2 runs (5 atoms): 8 s (100 k-points, 8 steps) and 10 s (250 k-points, 4 steps) on 4 vCPUs (Intel Xeon).", "r²SCAN single point (5 atoms, 490 k-points): 5 s on 4 vCPUs (Intel Xeon).", "r²SCAN single point with band energies, 2 runs (5 atoms, 288 k-points): 7 s (bands at 165 k-points) and 9 s (bands at 21 k-points) on 4 vCPUs (Intel Xeon).", "r²SCAN single point with Berry-phase polarisation, 6 runs (5 atoms, 1,440 k-points): 15 to 19 s each on 4 vCPUs (Intel Xeon), summing to 97 s.", "Together these used 9.1 vCPU-minutes."]}}